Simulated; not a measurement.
{"formula": "CaSnF6", "space_group": "Fm-3m", "property": "point defect", "of": {"defect": "O on F's site"}, "method": {"name": "r²SCAN supercell at one k-point, searched from several starting structures in PBEsol, corrected for its size, and set against HSE06's band edges", "program": "VASP 6.6.1, with our DFT code for the band edges and the permittivity, and pydefect 0.10.1 for the correction", "known_error": "Twenty-four acceptors' levels were 0.26 eV from measured ones on average, and mostly too deep; formation energies were 0.5 eV off for Schottky and Frenkel pairs, nearly all in halides, and a like calculation of neutral oxygen vacancies was 0.8 eV off."}, "notes": ["Each charge's spin was chosen at a k-point that splits degenerate levels, and in PBEsol unless another came close there, so a higher one may be the true one. Only the nearest neighbours are listed, so longer bonds may be left out.", "The remaining notes are on the crystal's structure and ground state.", "The gap of a halide in r²SCAN is typically 25 to 35% too narrow, by our tests."], "caution": "Some of these results are doubtful; see the notes after them.", "values": {"stable_charges": null, "transition_levels": null, "formation_energy_with_fermi_level_at_valence_band_top_eV": null, "formation_energy_with_fermi_level_in_mid_gap_eV": null}, "structure": {"cell": {"a": 8.427}, "sites": [["Ca", "4a", 0, 0, 0], ["Sn", "4b", 0.5, 0.5, 0.5], ["F", "24e", 0.2664, 0, 0]], "relaxed_in": "r²SCAN", "starting_structure": "a calculated one from the Materials Project"}, "ground_state": {"method": "r²SCAN", "program": "our DFT code", "energy_above_hull_meV_per_atom": 0, "magnetic_order": "none"}, "notes_on_the_results": {"notes": ["Charges from +3 to −1 were calculated, in a supercell of 48 atoms whose images lie 10.3 Å apart. There, at one mean-value k-point, away from Γ, VASP relaxed 19 defect structures with PBEsol, and then, with r²SCAN, the best at each charge that the defect held. A relaxation stops, often at its first step in the second functional, once it is predicted to gain under 4 meV more in the first or 8 meV in the second, and that gain is counted. One that runs out of steps may have up to 50 meV left. The size correction (after Kumagai and Oba) uses a static permittivity of 4.4.", "The band edges are HSE06's, by our DFT code, 8.1 eV apart. Aligned by the mean electrostatic potential, HSE06's valence-band top lies 1.12 eV below r²SCAN's, and its conduction-band bottom 0.28 eV above r²SCAN's, whose gap is 6.69 eV with the supercell's settings. These values leave out spin–orbit coupling, which hardly changes the ground state's gap. Unless it is said below, a deep level stays put while those edges move, so its depth changes by that edge's shift.", "The defect's levels aren't settled, since at a charge of +3 and +2 the whole cell rearranged. Started from the same rearrangement, the perfect supercell gains nothing that matters in PBEsol, so the rearrangement is the defect's own, and reaches too far for this cell.", "The study goes on without counting those runs of the defect, so none of the numbers below is settled. That leaves no calculated state at a charge of +2, though one there may be stable. It may lie far lower, so any formation energy below may be far too high, and any charge beyond those that were calculated is a guess. As the Fermi level rises through the gap, the defect's charge goes from +1 to 0, then −1. (+1/0) lies 1.70 eV above the valence-band top and 6.39 eV below the conduction-band bottom. (0/−1) lies 4.97 eV above the valence-band top and 3.13 eV below the conduction-band bottom. A missing state could only deepen the acceptor level.", "At a charge of −1, it has 1 Sn at 1.89 Å and 1 Ca at 2.10 Å, where F had 1 Sn at 1.97 Å and 1 Ca at 2.25 Å. At a charge of 0, with one unpaired electron and 93% of the atoms' spin on one O, it has 1 Sn at 2.01 Å and 1 Ca at 2.31 Å, where F had 1 Sn at 1.97 Å and 1 Ca at 2.25 Å. At a charge of +1, with two unpaired electrons and 87% of the atoms' spin on one O, it has 1 Sn at 2.21 Å and 1 Ca at 2.44 Å, where F had 1 Sn at 1.97 Å and 1 Ca at 2.25 Å.", "Formation energy, not settled: 2.26 eV with the Fermi level in mid-gap (0.56 eV at the valence-band top and −0.87 eV at the conduction-band bottom), under the conditions of growth that favour the defect most, with chemical potentials, counted from the elements at 0 K, of −1.10 eV for O and −2.60 eV for F, in equilibrium with O₂ gas at 1000 K and 1 bar, solid CaF₂ from the Materials Project and solid SnO₂ from the Materials Project. Where the energy is below zero, the defect would form until it had moved the Fermi level.", "At a charge of −1 the defect can capture a hole from the valence-band top, which frees 4.97 eV. Its luminescence isn't settled, since its levels aren't, so these numbers are only for information. The atoms then move, by 4.5 amu^½ Å in mass-weighted distance, and give 1.64 eV to phonons, so the emission peaks at 3.33 eV. Of that relaxation, 0.66 eV is the correction for the cell's size, mostly for the ions' polarisation beyond it. The motion and its forces are only those within the cell. By the forces that set off that motion, the phonons' mean energy is 48 meV, and so the Huang–Rhys factor is 34. That makes the band 0.66 eV wide at half its height in the cold, and 0.77 eV at 300 K. The two states' parabolas cross 1.7 eV up, which is the classical barrier to capture without light. Any error in HSE06's gap passes into these energies.", "At a charge of +3 and +2 at least one starting structure didn't settle, or rearranged the whole cell, and is left out.", "These further numbers aren't settled. States at a charge of +3 and +2 aren't counted, since the whole cell rearranged. If they are counted, then by r²SCAN's own states, at +3, +2, +1, 0 and −1, (+2/+1) lies 0.13 eV above the valence-band top, and the uncounted state at a charge of +3 misses being stable by 2.42 eV. A carrier in a wide orbital is counted from its band edge there, and moves with it from r²SCAN to HSE06. The energy of so spread a hole depends on the cell. At its one k-point, the perfect crystal's highest filled level lies 0.05 eV below the valence-band top.", "Another form of this crystal is 2 meV per atom lower, so this one may be unstable to a distortion that this supercell can't hold."]}, "run_times": {"this_property": ["Our DFT code, HSE06 single point (8 atoms, 4×4×4 k-mesh): 12 s on 16 vCPUs (AMD EPYC).", "Our DFT code, r²SCAN single point with band energies (8 atoms, 5×5×5 k-mesh, bands at 4 k-points): 5 s on 4 vCPUs (AMD EPYC).", "Our DFT code, r²SCAN DFPT Γ-point phonons, permittivity and Born charges with their ground state (8 atoms, 4×4×4 k-mesh, further k-points of its own for the field's response): 27 s on 4 vCPUs (AMD EPYC).", "pydefect, finite-size charge corrections, 23 runs: 2 to 3 s each on 4 vCPUs (AMD EPYC), summing to 50 s.", "Its runs, timed or not, include those on the perfect crystal, and any on an element, but not those behind its hull of competing phases."]}}